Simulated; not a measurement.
{"formula": "YOF", "space_group": "P2_1/c", "property": "band gap's change with temperature", "method": {"name": "the non-adiabatic theory of Allen, Heine and Cardona, with r²SCAN's electrons and harmonic phonons from displaced atoms in a supercell", "program": "VASP 6.6.1, with our DFT code for the Born charges and the electronic permittivity; UPET 0.3.1 for the learned potentials; phonopy 4.13.0 to test the phonons; and our own scripts for the force constants, the longest polar waves and Fröhlich's estimate", "known_error": "In our tests on tetrahedral group IV, III–V and II–VI semiconductors, 12 slopes near 300 K were typically 12% off measurement, mostly too gentle, and 15 zero-point shifts 40% off (most against the values in Miglio et al., arXiv:2011.12765), mostly too large in size, but other crystals may err far more: in LiH the method missed nearly all of the gap's measured fall from 0 to 300 K."}, "notes": ["Each shift, and each change of the cell, is from the static crystal, whose atoms are at rest. A band edge's shift is positive upward in energy. The edges' wave vectors are the ground state's, and a real or warm crystal may order its valleys otherwise. Excitons, spin–orbit coupling and the phonons' anharmonicity are left out.", "The phonons were calculated in one supercell, of 48 atoms and with one wave vector for its electrons, and interpolated to a mesh of 14×14×16, with a correction for longer polar waves.", "A broadening of the levels by 20 meV leaves the polar phonons' part of the slope unsure by about 20%, and usually too steep.", "Fröhlich's binding, αħω, is what the field of the polar phonons alone would give a carrier at its band edge, and is only for comparison. Its mass is the square of the mean of √m over directions and over the edge's bands, a polar phonon's energy from the edge.", "A band edge's k is in the reciprocal vectors of the cell that is given.", "The remaining notes are on the crystal's structure and ground state.", "The gap in r²SCAN is typically 20 to 30% too narrow, by our tests."], "caution": "Some of these results are doubtful; see the notes after them.", "values": {"slope_at_300_K_meV_per_K": null, "zero_point_shift_meV": null, "shift_at_300_K_meV": null, "change_from_0_to_300_K_meV": null, "band_gap_at_300_K_in_r²SCAN_eV": null, "by_vibrations_at_a_fixed_lattice": {"slope_at_300_K_meV_per_K": -1.02, "zero_point_shift_meV": -571, "shift_at_300_K_meV": -740}, "valence_edge_at_a_fixed_lattice": {"at": "the zone-boundary point k = (0, 0, 0.5)", "slope_at_300_K_meV_per_K": 0.48, "zero_point_shift_meV": 346, "shift_at_300_K_meV": 421}, "conduction_edge_at_a_fixed_lattice": {"at": "Γ", "slope_at_300_K_meV_per_K": -0.55, "zero_point_shift_meV": -226, "shift_at_300_K_meV": -319}, "frohlich_coupling": {"hole": 5.5, "electron": 2.4}, "frohlich_binding_meV": {"hole": 358, "electron": 159}, "frohlich_mass_m_e": {"hole": 2.8, "electron": 0.55}, "mean_electronic_permittivity": 3.1, "mean_static_permittivity": 9.8, "mean_polar_phonon_meV": 66, "mean_phonon_meV": 37, "rms_displacement_along_one_axis_pm": {"O": {"0 K": 5.3, "300 K": 7.7}, "F": {"0 K": 6.7, "300 K": 12.0}, "Y": {"0 K": 3.4, "300 K": 6.6}}}, "structure": {"cell": {"a": 5.607, "b": 5.502, "c": 5.596, "beta": 99.7}, "sites": [["Y", "4e", 0.1953, 0.0245, 0.2863], ["O", "4e", 0.036, 0.7478, 0.51], ["F", "4e", 0.4468, 0.1868, 0.6422]], "relaxed_in": "r²SCAN", "starting_structure": "a calculated one from the Alexandria database"}, "ground_state": {"method": "r²SCAN", "program": "our DFT code", "energy_above_hull_meV_per_atom": 6, "band_gap_eV": 5.61, "magnetic_order": "none"}, "notes_on_the_results": {"notes": ["The crystal distorts, or has imaginary modes at rest or under a slight strain, in the learned potential PET-OMAD, which relaxes the structure in place of DFT.", "The thermal expansion is left out, since in the learned potential PET-MAD, which relaxes the structure in place of DFT, the crystal's phonons, averaged over its pulls and pushes, have an imaginary mode of 32i cm⁻¹.", "It may be unstable, or turn so under a slight strain, but a potential can also invent such a mode.", "Without the expansion there are no totals, and the values at a fixed lattice aren't those of a real crystal.", "Halving that mesh moves the shifts at 0 and 300 K by 21 and 18 meV, and the slope by 0.01 meV/K.", "Another valley lies close to the valence edge, and may shift differently.", "In VASP's runs for the vibrations, the gap between the wave vectors of the ground state's edges is 5.60 eV before any shift.", "The remaining notes are on the crystal's structure and ground state.", "The crystal lies 6 meV per atom above another structure of this formula, a measured one (COD 2106385) in space group R-3m."]}, "run_times": {"this_property": ["Our DFT code, r²SCAN single point (12 atoms, 60 k-points): 8 s on 4 vCPUs (AMD EPYC).", "Our DFT code, r²SCAN DFPT permittivity and Born charges with their ground state (12 atoms, 60 k-points, further k-points of its own for the field's response): 5 s on 16 vCPUs (AMD EPYC).", "The learned potential PET-OMAD, relaxation, and quasi-harmonic phonons in supercells (12-atom unit cell): 90 s on 4 vCPUs (Intel Xeon).", "The learned potential PET-MAD, relaxation, and quasi-harmonic phonons in supercells (12-atom unit cell): 2.1 min on 4 vCPUs (Intel Xeon).", "Our DFT code, r²SCAN single point with band energies, 3 runs (12 atoms, 60 k-points): from 7 s to 8 s (both of those: bands at 11 k-points) on 4 vCPUs (AMD EPYC), summing to 23 s."]}}